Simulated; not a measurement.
{"formula": "Ba2MgB6O12", "space_group": "R-3", "property": "point defect", "of": {"defect": "K on Ba's site"}, "method": {"name": "HSE06 supercell at one k-point, with the atoms held where r²SCAN left them after a search in PBEsol, and corrected for its size", "program": "VASP 6.6.1, with our DFT code for the band gap and the permittivities, and pydefect 0.10.1 for the correction", "known_error": "Only two deep acceptors' levels were checked, which were 0.06 and 0.13 eV deeper than measured; it binds localised holes less deeply than our study in r²SCAN, by up to 2 eV in the widest gaps."}, "notes": ["Charges from +1 to −1 were calculated, in a supercell of 84 atoms whose images lie 9.9 Å apart. There, at one mean-value k-point, away from Γ, VASP relaxed eight defect structures with PBEsol, and then, with r²SCAN, the best at each charge that the defect held. A relaxation stops, often at its first step in the second functional, once it is predicted to gain under 4 meV more in the first or 8 meV in the second, and that gain is counted. One that runs out of steps may have up to 50 meV left. The size correction (after Kumagai and Oba) uses a static permittivity of 6.5 to 7.8 by axis.", "Only the nearest neighbours are listed, so longer bonds may be left out.", "The remaining notes are on the crystal's structure and ground state.", "The gap in r²SCAN is typically 20 to 30% too narrow, by our tests."], "caution": "Some of these results are doubtful; see the notes after them.", "structure": {"cell": {"a": 7.079, "c": 16.611}, "sites": [["Ba", "6c", 0, 0, 0.2114], ["Mg", "3a", 0, 0, 0], ["B", "18f", 0.0563, 0.2245, 0.5885], ["O", "18f", 0.005, 0.7674, 0.0794], ["O", "18f", 0.0534, 0.2153, 0.4113]], "relaxed_in": "r²SCAN", "starting_structure": "a measured one from the Crystallography Open Database"}, "values": {"host_band_gap_eV": 7.19, "stable_charges": [0, -1], "further_charges_may_be_stable": true, "transition_levels": [{"charges": "0/-1", "above_valence_band_eV": 0.65, "below_conduction_band_eV": 6.54}]}, "ground_state": {"method": "r²SCAN", "program": "our DFT code", "energy_above_hull_meV_per_atom": 0, "magnetic_order": "none"}, "notes_on_the_results": {"notes": ["VASP then ran HSE06 on two of the defect's structures and on the perfect cell, with the atoms held. Those are the states that were stable in r²SCAN or might become so, and the hybrid hasn't tested any other charge. The valence-band top is the perfect cell's highest level, moved by r²SCAN's step from its k-point to the true top, and the gap of 7.2 eV is HSE06's by our DFT code.", "As the Fermi level rises through the gap, the defect's charge goes from 0 to −1. (0/−1) lies 0.65 eV above the valence-band top and 6.54 eV below the conduction-band bottom. No positive state was found to be stable in the gap (but no starting structure put a second hole into the first one's distortion).", "Counting from the valence-band top, the study from r²SCAN's energies, in the same gap, has (0/−1) at 1.68 eV. That study's energy at a charge of 0 isn't plain r²SCAN's, whose self-interaction tends to spread a carrier. The trapped hole's energy is taken from its orbital, as calculated in the same structure without that carrier.", "At a charge of −1, it has 9 O at 2.84 to 2.93 Å and 3 B at 3.29 Å, where Ba had 9 O at 2.75 to 2.89 Å and 3 B at 3.29 Å. At a charge of 0, with one unpaired electron and 80% of the atoms' spin on one O, it has 9 O at 2.75 to 3.20 Å and 2 B at 3.22 to 3.26 Å, where Ba had 9 O at 2.75 to 2.89 Å and 3 B at 3.29 Å (of which 1 B is now 3.53 Å away).", "With self-interaction taken out, the study in r²SCAN traps a hole 1.68 eV from the valence-band top, at a charge of 0. Methods can differ by half an eV or more on such a carrier, even on one structure.", "HSE06 often makes so wide a gap too narrow, by a few tenths of an eV or, in the widest, by over 2 eV, so levels may lie further from one edge or both than is given, and one just inside the true gap may be missed."]}, "run_times": {"this_property": ["Our DFT code, r²SCAN single point (21 atoms, 50 k-points): 8 s on 4 vCPUs (AMD EPYC).", "Our DFT code, HSE06 single point with band energies (21 atoms, 3×3×3 k-mesh, bands at 2 k-points): 46 s on 16 vCPUs (AMD EPYC).", "Our DFT code, r²SCAN single point with band energies (21 atoms, 80 k-points, bands at 4 k-points): 15 s on 4 vCPUs (AMD EPYC).", "Our DFT code, r²SCAN DFPT Γ-point phonons, permittivity and Born charges with their ground state (21 atoms, 50 k-points, further k-points of its own for the field's response): 28 s on 16 vCPUs (AMD EPYC).", "pydefect, finite-size charge corrections, 16 runs: 2 to 4 s each on 4 vCPUs, summing to 44 s.", "Its runs, timed or not, include those on the perfect crystal, and the semilocal search for the defect's structures."]}}